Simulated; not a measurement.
{"material": "PbZrO₃/KTa₀.₇₅Nb₀.₂₅O₃ on BiScO₃(001)", "family": "junctions of perovskite oxides", "design": {"substrate": "BiScO3", "face": "001", "first": "PbZrO3", "second": "KTa0.75Nb0.25O3"}, "junction": "PbZrO₃/KTa₀.₇₅Nb₀.₂₅O₃ on BiScO₃(001)", "structure": "perovskite", "substrate": "BiScO₃", "face": "(001)", "method": {"program": "dft", "version": "0.2.0 for most permittivities and relaxations of superlattices", "settings": "PAW at 520 eV. Each layer is relaxed in r²SCAN as a strained bulk crystal. Its band edges are those of a dielectric-dependent hybrid, which is PBE0 with its share of exact exchange set once to the inverse of the layer's electronic permittivity in r²SCAN. r²SCAN adds the shifts from a finer k-mesh and from spin–orbit coupling. The potentials at the atoms of an r²SCAN superlattice line up the two layers, whose middles are held while the interfaces relax, and the barriers are the mean of its two interfaces'."}, "check_against_measurements": {"summary": "The barrier for holes was compared with five measured junctions (Schafranek et al., 2011; Treske et al., 2015; Baniecki et al., 2017; Kim et al., 2019; Hoffmann et al., 2026), which are too few for a verdict. Two of the five are photoemission values that their authors think 0.3 and 0.4 eV too small, and two more junctions were left out since laboratories disagree. Its mean error was 0.58 eV in a value, more than the measured values' mean size of 0.34 eV, and 0.43 eV in a change between two junctions, which beats predicting no change (0.73 eV) only through one of the five. Two barriers calculated as 1.1 eV were measured as 0.16 and 0.30 eV, and one calculated as −0.54 eV as 0.15 eV. HSE06, which hadn't been chosen beforehand, did better on the same five, with 0.37 eV in a value and 0.16 eV in a change. The barrier for electrons did worse than predicting no change, with a mean error of 1.2 eV on six junctions, whose values were derived from valence offsets and gaps, or from tunnelling fits that their authors call underestimates (Kim et al., 2017 and 2019; Cho et al., 2021). Alloys and the gaps are unchecked.", "properties": {"barrier for holes": {"bar": "missed, with too few cases, an error in a change of 0.43 eV, against a bar of 0.35 and 0.73 for predicting no change, and an error in a value of 0.58 eV, against a bar of 0.17", "least_change_taken_as_resolved": "0.75 eV"}}, "failed": {"barrier for electrons": "an error in a change of 0.83 eV, against a bar of 0.13 and 0.27 for predicting no change"}}, "warnings": "An alloy is one small ordered cell, the interfaces are undoped, and the atoms don't vibrate. Whether a layer could be grown, or would relax its strain, separate or take another structure, is untested. Each bulk layer keeps a centre of inversion, so a ferroelectric is calculated unpolarised. The superlattice's free planes can polarise. In five junctions with a titanate, barring their moves in the plane changed the r²SCAN line-up by up to 0.05 eV. Relaxed in the DFT code's r²SCAN, eleven alloys' lattice constants lay from 0.1% below to 0.8% above the interpolated ones, so an alloy's strains can be out by that much. Two B cations in equal amounts are in rock-salt order, whose gap may be far from a random alloy's. The layers share an AO plane at one interface and a BO₂ plane at the other, and the barriers are the mean of the two. Those planes leave no charge even where the cations' valences differ, so any electron gas is left out.", "definitions": "The barrier for electrons is the second layer's conduction edge less the first's, and that for holes is the first's valence edge less the second's. Of the four methods, the last is the result, and the only one that the check against measurements speaks of. The substrate only sets the lattice in the plane. Strain is positive under tension, against a lattice that in an alloy is interpolated linearly between calculated ones.", "barriers_from_the_first_layer_into_the_second_eV": {"r²SCAN": {"electrons": -1.308, "holes": 0.532}, "HSE06": {"electrons": -1.207, "holes": 0.792}, "dielectric-dependent hybrid": {"electrons": -1.121, "holes": 0.85}, "that hybrid with spin–orbit coupling": {"electrons": -0.812, "holes": 0.847}}, "calculated_alignment": "staggered (type II)", "layers": [{"material": "PbZrO₃", "is_an_ordered_model_of_an_alloy": false, "strains_along_the_cell_vectors_in_the_plane_percent": [-2.55, -2.55], "principal_strains_in_the_plane_percent": [-2.55, -2.55], "strain_along_the_growth_percent": 2.45, "mean_bonds_A": {"Zr–O": 2.094}, "mean_B_O_B_angles_degrees": {"in the plane": 153.5, "across the plane": 162.1}, "electronic_permittivity_r2scan": 5.96, "share_of_exact_exchange": 0.168, "orbitals_of_the_edges_r2scan": {"valence": {"O 2p": 0.753, "Pb 6s": 0.238}, "conduction": {"O 2s": 0.146, "O 2p": 0.085, "Zr 4s": 0.011, "Zr 5s": 0.01, "Zr 4d": 0.055, "Pb 6p": 0.69}}, "gap_eV": {"r²SCAN": 3.01, "HSE06": 3.567, "dielectric-dependent hybrid": 3.694, "that hybrid with spin–orbit coupling": 3.343}, "structure_before_relaxing_A": {"symbols": ["O", "O", "O", "O", "O", "O", "O", "O", "O", "O", "O", "O", "Zr", "Zr", "Zr", "Zr", "Pb", "Pb", "Pb", "Pb"], "cell": [[5.697, 0.0, 0.0], [0.0, 5.697, 0.0], [0.0, 0.0, 8.396059]], "positions": [[1.281825, 1.566675, -0.209914], [4.130325, 1.281825, 0.209914], [1.566675, 4.415175, -0.209914], [4.415175, 4.130325, 0.209914], [0.284833, 0.0, 2.099015], [2.563667, 2.8485, 2.099015], [1.281825, 1.566675, 4.407944], [4.130325, 1.281825, 3.988116], [1.566675, 4.415175, 4.407944], [4.415175, 4.130325, 3.988116], [-0.284833, 0.0, 6.297044], [3.133333, 2.8485, 6.297044], [0.0, 0.0, 0.0], [2.8485, 2.8485, 0.0], [0.0, 0.0, 4.19803], [2.8485, 2.8485, 4.19803], [2.8485, 0.0, 2.099015], [0.0, 2.8485, 2.099015], [2.8485, 0.0, 6.297044], [0.0, 2.8485, 6.297044]]}, "structure_after_relaxing_A": {"symbols": ["O", "O", "O", "O", "O", "O", "O", "O", "O", "O", "O", "O", "Zr", "Zr", "Zr", "Zr", "Pb", "Pb", "Pb", "Pb"], "cell": [[5.697, 0.0, 0.0], [0.0, 5.697, 0.0], [0.0, 0.0, 8.469642]], "positions": [[1.128592, 1.71828, 8.242898], [3.977092, 1.13022, 0.226745], [1.719908, 4.56678, 8.242898], [4.568408, 3.97872, 0.226745], [0.330585, 0.048194, 2.117411], [2.517915, 2.896694, 2.117411], [1.128592, 1.71828, 4.461566], [3.977092, 1.13022, 4.008076], [1.719908, 4.56678, 4.461566], [4.568408, 3.97872, 4.008076], [5.366415, -0.048194, 6.352232], [3.179085, 2.800306, 6.352232], [0.0, 0.0, 0.0], [2.8485, 2.8485, 0.0], [0.0, 0.0, 4.234821], [2.8485, 2.8485, 4.234821], [2.827585, -0.102271, 2.117411], [0.020915, 2.746229, 2.117411], [2.869415, 0.102271, 6.352232], [-0.020915, 2.950771, 6.352232]]}}, {"material": "KTa₀.₇₅Nb₀.₂₅O₃", "is_an_ordered_model_of_an_alloy": true, "strains_along_the_cell_vectors_in_the_plane_percent": [0.92, 0.92], "principal_strains_in_the_plane_percent": [0.92, 0.92], "strain_along_the_growth_percent": -0.32, "mean_bonds_A": {"Ta–O": 2.005, "Nb–O": 2.008}, "mean_B_O_B_angles_degrees": {"in the plane": 180.0, "across the plane": 180.0}, "electronic_permittivity_r2scan": 5.14, "share_of_exact_exchange": 0.195, "orbitals_of_the_edges_r2scan": {"valence": {"O 2p": 1.0}, "conduction": {"Ta 5d": 0.435, "Nb 4d": 0.559}}, "gap_eV": {"r²SCAN": 2.233, "HSE06": 3.151, "dielectric-dependent hybrid": 3.424, "that hybrid with spin–orbit coupling": 3.378}, "structure_before_relaxing_A": {"symbols": ["O", "O", "O", "O", "O", "O", "O", "O", "O", "O", "O", "O", "Ta", "Ta", "Ta", "Nb", "K", "K", "K", "K"], "cell": [[5.697, 0.0, 0.0], [0.0, 5.697, 0.0], [0.0, 0.0, 7.9392]], "positions": [[1.281825, 1.566675, -0.198486], [4.130325, 1.281825, 0.198486], [1.566675, 4.415175, -0.198486], [4.415175, 4.130325, 0.198486], [0.284842, 0.0, 1.9848], [2.563658, 2.8485, 1.9848], [1.281825, 1.566675, 4.168086], [4.130325, 1.281825, 3.771114], [1.566675, 4.415175, 4.168086], [4.415175, 4.130325, 3.771114], [-0.284842, 0.0, 5.9544], [3.133342, 2.8485, 5.9544], [0.0, 0.0, 0.0], [2.8485, 2.8485, 0.0], [0.0, 0.0, 3.9696], [2.8485, 2.8485, 3.9696], [2.8485, 0.0, 1.9848], [0.0, 2.8485, 1.9848], [2.8485, 0.0, 5.9544], [0.0, 2.8485, 5.9544]]}, "structure_after_relaxing_A": {"symbols": ["O", "O", "O", "O", "O", "O", "O", "O", "O", "O", "O", "O", "Ta", "Ta", "Ta", "Nb", "K", "K", "K", "K"], "cell": [[5.697, 0.0, 0.0], [0.0, 5.697, 0.0], [-3.1e-05, 2.8e-05, 7.957339]], "positions": [[1.424433, 1.424463, 7.957324], [4.272573, 1.42444, 5.9e-05], [1.424396, 4.272587, 7.95728], [4.272536, 4.272565, 1.5e-05], [6.4e-05, -2e-05, 1.988547], [2.848422, 2.848546, 1.988735], [1.42233, 1.422351, 3.978687], [4.274686, 1.422346, 3.978609], [1.422283, 4.274681, 3.97873], [4.274638, 4.274676, 3.978652], [5.696904, 4.8e-05, 5.968792], [2.848546, 2.848481, 5.968604], [-0.0, 0.0, 0.0], [2.8485, 2.8485, 0.0], [-1.6e-05, 1.4e-05, 3.978669], [2.848484, 2.848514, 3.978669], [2.848437, -5.7e-05, 1.992764], [4.9e-05, 2.848443, 1.992824], [2.848532, 8.5e-05, 5.964575], [-8e-05, 2.848584, 5.964515]]}}], "superlattice": {"thicknesses_A": {"KTa₀.₇₅Nb₀.₂₅O₃": 21.9, "PbZrO₃": 27.5}, "atoms_held": [1, 3, 6, 8, 11, 14, 17, 20, 23, 26, 29, 31, 34, 36, 39, 42, 45, 48, 51, 53, 56, 59, 63, 66, 70, 73, 76, 79, 82, 85, 89, 92, 95, 98, 102, 105, 108, 111, 115, 118], "structure_before_relaxing_A": {"symbols": ["O", "O", "O", "O", "O", "O", "O", "O", "O", "O", "O", "O", "O", "O", "O", "O", "O", "O", "O", "O", "O", "O", "O", "O", "O", "O", "O", "O", "O", "O", "O", "O", "O", "Ta", "Ta", "Ta", "Ta", "Ta", "Ta", "Ta", "Ta", "Nb", "Nb", "Nb", "K", "K", "K", "K", "K", "K", "K", "K", "K", "K", "K", "O", "O", "O", "O", "O", "O", "O", "O", "O", "O", "O", "O", "O", "O", "O", "O", "O", "O", "O", "O", "O", "O", "O", "O", "O", "O", "O", "O", "O", "O", "O", "O", "O", "O", "O", "O", "O", "O", "O", "Zr", "Zr", "Zr", "Zr", "Zr", "Zr", "Zr", "Zr", "Zr", "Zr", "Zr", "Zr", "Zr", "Pb", "Pb", "Pb", "Pb", "Pb", "Pb", "Pb", "Pb", "Pb", "Pb", "Pb", "Pb", "Pb"], "cell": [[5.697, 0.0, 0.0], [0.0, 5.697, 0.0], [-8.5e-05, 7.7e-05, 49.409019]], "positions": [[1.424379, 1.424512, 49.409004], [1.424433, 1.424463, 7.957324], [1.424402, 1.424491, 15.914663], [4.272542, 1.424468, 7.957398], [4.272511, 1.424496, 15.914737], [1.424342, 4.272636, 49.40896], [1.424396, 4.272587, 7.95728], [1.424365, 4.272615, 15.914619], [4.272505, 4.272593, 7.957354], [4.272474, 4.272621, 15.914693], [6.4e-05, 5.69698, 1.988547], [3.3e-05, 5.697008, 9.945886], [2e-06, 3.6e-05, 17.903225], [2.848422, 2.848546, 1.988735], [2.848391, 2.848574, 9.946074], [2.84836, 2.848602, 17.903413], [1.42233, 1.422351, 3.978687], [1.422299, 1.422379, 11.936026], [1.422268, 1.422407, 19.893365], [4.274686, 1.422346, 3.978609], [4.274655, 1.422374, 11.935948], [4.274624, 1.422402, 19.893287], [1.422283, 4.274681, 3.97873], [1.422252, 4.274709, 11.936069], [1.422221, 4.274737, 19.893408], [4.274638, 4.274676, 3.978652], [4.274607, 4.274704, 11.935991], [4.274576, 4.274732, 19.89333], [5.696904, 4.8e-05, 5.968792], [5.696873, 7.6e-05, 13.926131], [2.848546, 2.848481, 5.968604], [2.848515, 2.848509, 13.925943], [2.848484, 2.848537, 21.883282], [0.0, 0.0, 0.0], [5.696969, 2.8e-05, 7.957339], [5.696938, 5.6e-05, 15.914678], [2.848469, 2.848528, 7.957339], [2.848438, 2.848556, 15.914678], [5.696984, 1.4e-05, 3.978669], [5.696953, 4.2e-05, 11.936008], [5.696922, 7e-05, 19.893347], [2.848484, 2.848514, 3.978669], [2.848453, 2.848542, 11.936008], [2.848422, 2.84857, 19.893347], [2.848437, 5.696943, 1.992764], [2.848406, 5.696971, 9.950103], [2.848375, 5.696999, 17.907442], [4.9e-05, 2.848443, 1.992824], [1.8e-05, 2.848471, 9.950163], [-1.3e-05, 2.848499, 17.907502], [2.848532, 8.5e-05, 5.964575], [2.848501, 0.000113, 13.921914], [5.69692, 2.848584, 5.964515], [5.696889, 2.848612, 13.921854], [5.696858, 2.84864, 21.879193], [1.128507, 1.718357, 23.773348], [1.128507, 1.718357, 32.24299], [1.128507, 1.718357, 40.712632], [3.977007, 1.130297, 24.226837], [3.977007, 1.130297, 32.696479], [3.977007, 1.130297, 41.166121], [3.977092, 1.13022, 0.226745], [1.719823, 4.566857, 23.773348], [1.719823, 4.566857, 32.24299], [1.719823, 4.566857, 40.712632], [4.568323, 3.978797, 24.226837], [4.568323, 3.978797, 32.696479], [4.568323, 3.978797, 41.166121], [4.568408, 3.97872, 0.226745], [0.3305, 0.048271, 26.117503], [0.3305, 0.048271, 34.587145], [0.3305, 0.048271, 43.056787], [2.51783, 2.896771, 26.117503], [2.51783, 2.896771, 34.587145], [2.51783, 2.896771, 43.056787], [1.128507, 1.718357, 28.461658], [1.128507, 1.718357, 36.9313], [1.128507, 1.718357, 45.400942], [3.977007, 1.130297, 28.008168], [3.977007, 1.130297, 36.47781], [3.977007, 1.130297, 44.947452], [1.719823, 4.566857, 28.461658], [1.719823, 4.566857, 36.9313], [1.719823, 4.566857, 45.400942], [4.568323, 3.978797, 28.008168], [4.568323, 3.978797, 36.47781], [4.568323, 3.978797, 44.947452], [5.36633, 5.648883, 21.882682], [5.36633, 5.648883, 30.352324], [5.36633, 5.648883, 38.821966], [5.36633, 5.648883, 47.291608], [3.179, 2.800383, 30.352324], [3.179, 2.800383, 38.821966], [3.179, 2.800383, 47.291608], [5.696915, 7.7e-05, 24.000092], [5.696915, 7.7e-05, 32.469734], [5.696915, 7.7e-05, 40.939376], [2.848415, 2.848577, 24.000092], [2.848415, 2.848577, 32.469734], [2.848415, 2.848577, 40.939376], [2.8485, 2.8485, -0.0], [5.696915, 7.7e-05, 28.234913], [5.696915, 7.7e-05, 36.704555], [5.696915, 7.7e-05, 45.174197], [2.848415, 2.848577, 28.234913], [2.848415, 2.848577, 36.704555], [2.848415, 2.848577, 45.174197], [2.8275, 5.594806, 26.117503], [2.8275, 5.594806, 34.587145], [2.8275, 5.594806, 43.056787], [0.02083, 2.746306, 26.117503], [0.02083, 2.746306, 34.587145], [0.02083, 2.746306, 43.056787], [2.86933, 0.102348, 21.882682], [2.86933, 0.102348, 30.352324], [2.86933, 0.102348, 38.821966], [2.86933, 0.102348, 47.291608], [5.676, 2.950848, 30.352324], [5.676, 2.950848, 38.821966], [5.676, 2.950848, 47.291608]]}, "structure_after_relaxing_A": {"symbols": ["O", "O", "O", "O", "O", "O", "O", "O", "O", "O", "O", "O", "O", "O", "O", "O", "O", "O", "O", "O", "O", "O", "O", "O", "O", "O", "O", "O", "O", "O", "O", "O", "O", "Ta", "Ta", "Ta", "Ta", "Ta", "Ta", "Ta", "Ta", "Nb", "Nb", "Nb", "K", "K", "K", "K", "K", "K", "K", "K", "K", "K", "K", "O", "O", "O", "O", "O", "O", "O", "O", "O", "O", "O", "O", "O", "O", "O", "O", "O", "O", "O", "O", "O", "O", "O", "O", "O", "O", "O", "O", "O", "O", "O", "O", "O", "O", "O", "O", "O", "O", "O", "Zr", "Zr", "Zr", "Zr", "Zr", "Zr", "Zr", "Zr", "Zr", "Zr", "Zr", "Zr", "Zr", "Pb", "Pb", "Pb", "Pb", "Pb", "Pb", "Pb", "Pb", "Pb", "Pb", "Pb", "Pb", "Pb"], "cell": [[5.697, 0.0, 0.0], [0.0, 5.697, 0.0], [-8.5e-05, 7.7e-05, 49.409019]], "positions": [[1.432868, 1.333542, 49.202013], [1.424433, 1.424463, 7.957324], [1.402351, 1.418135, 15.909629], [4.272542, 1.424468, 7.957398], [4.252425, 1.429389, 15.917397], [1.336012, 4.268778, 49.199024], [1.424396, 4.272587, 7.95728], [1.40298, 4.27796, 15.905698], [4.272505, 4.272593, 7.957354], [4.252007, 4.267374, 15.91413], [0.064736, 5.692545, 1.959085], [3.3e-05, 5.697008, 9.945886], [-0.01645, -0.009936, 17.89921], [2.8257, 2.849967, 2.036553], [2.848391, 2.848574, 9.946074], [2.804474, 2.85137, 17.892248], [1.442633, 1.429545, 3.997071], [1.422299, 1.422379, 11.936026], [1.39957, 1.407284, 19.906479], [4.307686, 1.410772, 3.96354], [4.274655, 1.422374, 11.935948], [4.25027, 1.43153, 19.838446], [1.446284, 4.276514, 3.999641], [1.422252, 4.274709, 11.936069], [1.395258, 4.280718, 19.917841], [4.308999, 4.29085, 3.965724], [4.274607, 4.274704, 11.935991], [4.236119, 4.276641, 19.865753], [5.704503, 0.002423, 5.966637], [5.696873, 7.6e-05, 13.926131], [2.870229, 2.848747, 5.981325], [2.848515, 2.848509, 13.925943], [2.892089, 2.784506, 21.849248], [-0.013209, 0.017469, 5.5e-05], [5.696969, 2.8e-05, 7.957339], [5.775738, -0.001807, 15.909152], [2.848469, 2.848528, 7.957339], [2.926109, 2.847854, 15.913016], [5.587573, 0.001048, 3.99222], [5.696953, 4.2e-05, 11.936008], [5.811045, 0.007924, 19.88525], [2.717801, 2.850385, 3.972366], [2.848453, 2.848542, 11.936008], [2.971054, 2.86164, 19.887855], [2.827949, 5.709751, 1.987278], [2.848406, 5.696971, 9.950103], [2.891902, 5.700228, 17.884287], [-0.049382, 2.858704, 1.988879], [1.8e-05, 2.848471, 9.950163], [0.050422, 2.849079, 17.89032], [2.825607, 0.00197, 5.975672], [2.848501, 0.000113, 13.921914], [5.663733, 2.849181, 5.976166], [5.696889, 2.848612, 13.921854], [5.745868, 2.871486, 21.90152], [1.147513, 1.702389, 24.044472], [1.128507, 1.718357, 32.24299], [1.126773, 1.718189, 40.730274], [3.971223, 1.113869, 24.004389], [3.977007, 1.130297, 32.696479], [3.973092, 1.126007, 41.151541], [4.35219, 1.427101, -0.031503], [1.759456, 4.596139, 23.781029], [1.719823, 4.566857, 32.24299], [1.718739, 4.566559, 40.723563], [4.55765, 3.990798, 24.181216], [4.568323, 3.978797, 32.696479], [4.572149, 3.973949, 41.151287], [4.269441, 4.349102, -0.056753], [0.276995, -0.142208, 26.120349], [0.3305, 0.048271, 34.587145], [0.299037, 0.045098, 43.065736], [2.590076, 3.027381, 26.123757], [2.51783, 2.896771, 34.587145], [2.546146, 2.875169, 43.051902], [1.135578, 1.722062, 28.421639], [1.128507, 1.718357, 36.9313], [1.088343, 1.750884, 45.338849], [3.971287, 1.129308, 28.015917], [3.977007, 1.130297, 36.47781], [3.943819, 1.080674, 45.017149], [1.737619, 4.589253, 28.439813], [1.719823, 4.566857, 36.9313], [1.76271, 4.598117, 45.347933], [4.58778, 3.967395, 28.097764], [4.568323, 3.978797, 36.47781], [4.610113, 3.9313, 45.051031], [5.536796, 5.699288, 21.847006], [5.383205, 5.656362, 30.354177], [5.36633, 5.648883, 38.821966], [5.500385, 5.67565, 47.306864], [3.165501, 2.806137, 30.357392], [3.179, 2.800383, 38.821966], [3.082232, 2.740806, 47.251512], [5.72841, -0.003295, 24.002392], [5.696915, 7.7e-05, 32.469734], [5.690128, -0.000821, 40.937763], [2.841855, 2.84945, 24.00747], [2.848415, 2.848577, 32.469734], [2.8545, 2.851646, 40.93101], [2.83495, 2.872724, -0.038251], [5.684724, 0.017092, 28.240187], [5.696915, 7.7e-05, 36.704555], [5.710527, -0.009025, 45.193465], [2.859106, 2.852655, 28.25038], [2.848415, 2.848577, 36.704555], [2.836421, 2.843821, 45.164598], [2.772279, 5.560456, 26.11922], [2.8275, 5.594806, 34.587145], [2.811671, 5.61655, 43.062147], [0.030822, 2.884474, 26.095527], [0.02083, 2.746306, 34.587145], [0.040605, 2.739936, 43.062956], [2.976912, 0.078721, 21.991757], [2.865109, 0.091406, 30.350882], [2.86933, 0.102348, 38.821966], [2.906655, 0.111151, 47.297154], [5.671995, 2.95856, 30.341504], [5.676, 2.950848, 38.821966], [5.619077, 2.919961, 47.289683]]}}, "run_times": ["r²SCAN relaxation of a strained layer in the DFT code, 4 runs (20 atoms): 23 to 30 s each on 16 vCPUs (AMD EPYC).", "r²SCAN bands and permittivity of a strained layer in the DFT code, 2 runs (20 atoms): 65 to 120 s each on 16 vCPUs (AMD EPYC, Intel Xeon).", "r²SCAN, HSE06, dielectric-dependent hybrid and spin–orbit levels of a strained layer in the DFT code, 2 runs (20 atoms): 106 to 412 s each on 16 vCPUs (AMD EPYC, Intel Xeon).", "r²SCAN relaxation of the superlattice (120 atoms): 925 s on 16 vCPUs (Intel Xeon)."]}